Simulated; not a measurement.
{"film": "amorphous InGaZnO₄ of low density (5.24 g/cm³)", "defect": "two H in an oxygen vacancy", "method": "Plane-wave PAW DFT in VASP 6.6.1, with the potentials In_d, Ga_d_GW, Zn, O and H, at 450 eV, in a periodic amorphous cell of about 72 metal atoms, made self-consistent at the one k-point (¼, ¼, ¼). Each run begins with a rough one in PBEsol, which in a charged cell gives a BRMIX warning, as it starts from neutral atoms. Every run is a single point at a structure that r²SCAN relaxed in our DFT code, in a cell that a learned potential had quenched. A defect's structure is a minimum from a search about one site. It needn't be the lowest there, nor its charge the stable one. The cell has one defect for about 100 O, and a uniform background cancels any charge. Its O are matched to the perfect film's by the least movement, which also names any vacant site, and a distance from the defect is from the nearest of that site and its H. r²SCAN and LAK are meta-GGAs, and HSE06 is a screened hybrid. A quadrupole coupling, as NMR sees it, is C_Q = eQV_zz/h, where V_zz is the largest principal value in size of the electric field gradient at the nucleus, with the atoms at rest and no spin. η is that tensor's asymmetry, from 0 to 1, and near 1 the sign of C_Q means little. Q is 2.85783 for ²H, −25.58 for ¹⁷O, 772 for ¹¹⁵In, 107 for ⁷¹Ga and 122 for ⁶⁷Zn, in mb (Pyykkö, Mol. Phys. 116, 1328, 2018), the last good to 8%. The cores are frozen, so their polarisation is left out. The atoms described are any H, any hydroxyl's O, the nearest metal to any H on metal and, where electrons are trapped, the nearby metal or pair of metals whose spheres gain most s electrons in r²SCAN. Beside an H, those must also match the metals that hold the electrons in our DFT code. If that leaves no O or no metal, the most changed one is added, which is that within 4 Å whose 1s level the defect moves most, up or down. In, Ga and Zn count as bonded to O within 2.65, 2.35 and 2.5 Å, and to H within 2.45, 2.2 and 2.25, and H to O within 1.3.", "film's_making": "The film is modelled by 8 cubic, periodic and stoichiometric cells of 168 atoms, with no surface and no hydrogen of their own. A learned potential cooled each from a melt, at 10 K/ps from 1,900 to 700 K, in a swollen box that it then released, which left it less dense, with wider voids. r²SCAN relaxed the cells to zero pressure, though a cube keeps a shear stress of about 1 GPa, and aged them: it put a vacancy (neutral, and +2) or a proton at each O, or a hydride beside each metal atom, relaxed, undid that and relaxed again, and kept any form that was over 0.04 eV lower with no O–O or metal–metal bond. A wider search can still find lower ones. A sputtered or ALD film isn't made so, and its structure may differ.", "known_errors": "Against PySCF's r²SCAN with all electrons in 11 small molecules, the gradients at In, Ga and Zn were on average 10 to 12% too small with the usual potentials, and 2 to 4% with semicore ones, which free the next s and p shells. With either they were about 4% too small at O, and 3% too large at H. In four cells of amorphous InGaZnO₄, semicore potentials raised In's by 10%, Ga's by 9% and Zn's by 4%. No value here is corrected for that. In five defects' cells with the usual potentials, a cutoff of 600 eV or four k-points moved an element's in r²SCAN by under 1% on average. No larger cell was tried, and no second code has repeated a film.", "lab_check": "Against seven measured couplings of Zn, Ga and O in crystalline oxides and hydroxides, r²SCAN's median miss was 20%, which misses our bar of 15%, LAK's 20% and HSE06's 18%. r²SCAN's were 20 to 26% too small at three Ga, 43% at the one Zn, and up to 17% too large at three O. With semicore potentials, which we tried afterwards, its median miss was 18%. We found none at In or H, or in a film.", "series": "Quadrupole couplings: pairs of H in oxygen vacancies in amorphous InGaZnO₄ of low density (5.24 g/cm³)", "cell": {"name": "cell 2, site 117", "atoms_with_no_defect": "In24 Ga24 Zn24 O96", "side_Å": 13.11, "film's_density_g/cm³": 5.24}, "charge": "0", "hydrogen_is": "two H on metals", "metals_about_the_vacant_site_in_the_perfect_film": "In2Zn2", "atoms_within_4_Å_of_the_defect_or_described_below,_by_their_numbers_in_this_cell,_xyz_in_Å": "the vacant site: 0.00 -0.09 -0.16; H 167: 0.00 0.00 0.00; H 168: 0.49 -2.07 -1.83; Zn 54: -0.86 -1.19 -2.00; Zn 65: 1.79 -1.08 -1.19; In 7: 0.20 1.51 0.93; In 4: -0.35 -1.75 1.19; O 104: -1.61 -2.29 -0.42; O 154: 2.93 -2.18 -2.65; O 156: 1.80 -1.78 0.60; O 74: 1.73 0.21 -2.68; In 21: -0.82 -4.28 -0.86; O 128: -1.07 0.65 -2.69; O 95: 1.17 -4.86 -1.20; O 72: -1.85 1.15 2.06; O 123: -2.16 -1.62 -3.31; O 106: -1.11 2.89 0.12; O 116: 2.02 2.39 0.42; O 147: 0.47 -1.05 2.95; Ga 46: 2.60 -0.92 -3.98; Ga 27: 0.50 1.57 -3.09; In 12: 2.17 -3.88 0.54; O 76: -1.80 -4.58 -2.68; O 135: 0.04 -3.85 1.17; Zn 69: 3.28 -4.01 -2.79; O 143: 0.86 1.99 2.81; Ga 47: 2.29 -1.29 2.65; O 85: -2.12 -1.94 2.39; O 134: 3.75 -0.05 -0.88; Ga 40: -2.66 2.57 1.15; Zn 53: 4.40 -1.94 -1.25; O 75: 3.35 0.23 2.15", "nuclei": [{"nucleus": "²H of atom 167", "is": "an H on metal", "neighbours_(and_how_many_O_each_metal_has)": "In at 1.78 Å (4 O), In at 2.14 Å (5 O); nearest O at 2.61 and 2.83 Å", "C_Q_MHz": {"r²SCAN": 0.052, "LAK": 0.055, "HSE06": 0.053}, "η": {"r²SCAN": 0.33, "LAK": 0.34, "HSE06": 0.35}}, {"nucleus": "²H of atom 168", "is": "an H on metal", "neighbours_(and_how_many_O_each_metal_has)": "Zn at 1.62 Å (3 O), Zn at 1.76 Å (4 O); nearest O at 2.54 and 2.58 Å", "C_Q_MHz": {"r²SCAN": 0.05, "LAK": 0.052, "HSE06": 0.051}, "η": {"r²SCAN": 0.61, "LAK": 0.61, "HSE06": 0.65}}, {"nucleus": "¹⁷O of atom 134", "is": "the most changed O within 4 Å", "neighbours_(and_how_many_O_each_metal_has)": "Ga at 1.90 Å (4 O), Ga at 1.90 Å (5 O), Zn at 2.03 Å (5 O), Zn at 2.23 Å (4 O)", "from_the_defect_Å": 3.82, "in_the_perfect_film": "Ga at 1.89 Å (4 O), Ga at 1.94 Å (4 O), Zn at 2.03 Å (4 O), Zn at 2.10 Å (5 O)", "moved_from_there_Å": 0.07, "in_the_perfect_film_in_r²SCAN": {"C_Q_MHz": -3.02, "η": 0.79}, "C_Q_MHz": {"r²SCAN": 3.74, "LAK": 3.51, "HSE06": 3.89}, "η": {"r²SCAN": 0.64, "LAK": 0.65, "HSE06": 0.67}}, {"nucleus": "¹¹⁵In of atom 7", "is": "the nearest metal to an H on metal", "neighbours": "O at 2.06, 2.07, 2.09 and 2.36 Å; H at 1.78 Å; nearest metal Zn at 2.97 Å", "from_the_defect_Å": 1.78, "in_the_perfect_film": "O at 2.05, 2.06, 2.06, 2.09 and 2.29 Å; nearest metal Zn at 2.96 Å", "moved_from_there_Å": 0.14, "in_the_perfect_film_in_r²SCAN": {"C_Q_MHz": -189, "η": 0.38}, "C_Q_MHz": {"r²SCAN": -244, "LAK": -240, "HSE06": -255}, "η": {"r²SCAN": 0.33, "LAK": 0.33, "HSE06": 0.31}}, {"nucleus": "⁶⁷Zn of atom 54", "is": "the nearest metal to an H on metal", "neighbours": "O at 1.90, 1.98 and 2.06 Å; H at 1.62 Å; nearest metal Zn at 2.77 Å", "from_the_defect_Å": 1.62, "in_the_perfect_film": "O at 1.94, 1.99, 1.99 and 2.02 Å; nearest metal Ga at 2.80 Å", "moved_from_there_Å": 0.7, "in_the_perfect_film_in_r²SCAN": {"C_Q_MHz": 53.7, "η": 0.12}, "C_Q_MHz": {"r²SCAN": 24.8, "LAK": 25.0, "HSE06": 25.6}, "η": {"r²SCAN": 0.9, "LAK": 0.91, "HSE06": 0.94}}], "other_atoms_within_4_Å": {"columns": "the atom (and its neighbours), its distance from the defect in Å, C_Q in MHz in the perfect film in r²SCAN, the same here in r²SCAN, LAK and HSE06, and η here in r²SCAN", "rows": ["Zn 65 (4 O and 1 H, was 4 O) 1.76 38.3 28.4 29.0 29.0 0.89", "In 4 (5 O and 1 H, was 6 O) 2.14 -158 -242 -240 -257 0.79", "O 104 (In3Zn) 2.54 1.80 1.81 1.61 1.87 0.56", "O 154 (GaZn3, was GaZn2) 2.58 3.85 3.74 3.56 3.85 0.50", "O 156 (In2GaZn) 2.59 2.53 2.20 2.08 2.23 0.52", "O 74 (Ga3Zn, was Ga2Zn) 2.73 4.56 3.34 3.24 3.39 0.87", "In 21 (5 O) 2.75 242 259 257 273 0.27", "O 128 (Ga2Zn) 2.85 4.02 4.45 4.12 4.62 0.74", "O 95 (In2Ga) 2.94 5.02 4.94 4.55 5.15 0.56", "O 72 (In2GaZn) 2.99 -2.80 -2.69 -2.57 -2.78 0.73", "O 123 (InGaZn) 3.07 -4.50 -4.60 -4.24 -4.84 0.73", "O 106 (InGa2) 3.10 4.87 4.99 4.54 5.27 0.32", "O 116 (InGaZn) 3.16 4.40 4.72 4.35 4.89 0.62", "O 147 (InGaZn) 3.17 -2.91 2.82 -2.57 3.02 0.94", "Ga 46 (4 O) 3.22 -17.5 26.0 26.0 27.0 0.60", "Ga 27 (4 O) 3.41 25.4 23.8 24.0 24.5 0.07", "In 12 (6 O, was 5 O) 3.42 241 226 224 236 0.91", "O 76 (In2Zn) 3.50 5.29 5.31 4.93 5.50 0.58", "O 135 (In4) 3.52 -2.27 -2.22 -2.07 -2.34 0.71", "Zn 69 (4 O) 3.53 -38.7 -37.9 -38.1 -39.9 0.36", "O 143 (In2Zn) 3.55 4.99 5.08 4.54 5.38 0.29", "Ga 47 (5 O) 3.73 -17.3 -15.0 -15.1 -15.6 0.60", "O 85 (In2Zn2) 3.74 2.16 1.95 1.77 2.09 0.57", "Ga 40 (4 O) 3.87 18.2 18.3 18.5 19.0 0.69", "Zn 53 (5 O) 3.95 12.2 13.1 13.4 13.5 0.85", "O 75 (InGa2, was InGa2Zn) 3.98 4.25 4.37 4.19 4.47 0.84"]}, "run_times": ["r²SCAN ground state, with core levels and field gradients, in VASP, 2 runs (168 to 169 atoms): 457 to 1,088 s each on 16 vCPUs (AMD EPYC, Intel Xeon).", "LAK ground state, with core levels and field gradients, in VASP (169 atoms): 920 s on 16 vCPUs (AMD EPYC).", "HSE06 ground state, with core levels and field gradients, in VASP (169 atoms): 2,711 s on 16 vCPUs (Intel Xeon)."]}